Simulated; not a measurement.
{"formula": "K3NiO2", "space_group": "P4_12_12", "property": "refractive index and optical absorption", "method": {"name": "r²SCAN by independent particles, moved to HSE06's gap, without excitons, local fields, phonons or spin–orbit coupling", "program": "dft", "known_error": "We have no test on magnets, and in our tests on 54 other crystals with direct gaps over 1.2 eV, it missed the refractive index measured below the gap by 3% on average."}, "notes": ["The onsets share the error of HSE06's gap. In our tests on 44 magnetic insulators of 3d metals, HSE06 missed the measured gap, mostly an edge of absorption, by 0.7 eV on average, and was usually too wide.", "The remaining notes are on the crystal's structure and ground state.", "r²SCAN can choose the wrong magnetic order, or give one to a crystal that really has none."], "caution": "Some of these results are doubtful; see the notes after them.", "values": {"refractive_index_at_long_wavelengths": 1.73, "electronic_permittivity": 2.99, "refractive_index_at_589_nm": 1.77, "refractive_index_at_589_nm_by_polarisation": {"across c": 1.8, "along c": 1.72}, "birefringence_at_long_wavelengths": 0.064, "birefringence_at_589_nm": 0.076, "abbe_number": 22, "onset_of_direct_absorption_at_1_per_μm_eV": 3.93, "onset_above_band_gap_eV": 1.23, "onset_of_direct_absorption_at_10_per_μm_eV": 4.29, "direct_absorption_at_589_nm_per_μm": 0, "efficiency_of_an_ideal_solar_cell_0.5_μm_thick_by_direct_absorption_percent": 0.4}, "structure": {"cell": {"a": 6.022, "c": 13.744}, "sites": [["K", "4a", 0.0568, 0.0568, 0], ["K", "8b", 0.0232, 0.4771, 0.6247], ["Ni", "4a", 0.5041, 0.5041, 0], ["O", "8b", 0.1987, 0.2116, 0.2382]], "relaxed_in": "r²SCAN", "starting_structure": "a measured one from the Crystallography Open Database"}, "ground_state": {"method": "r²SCAN", "program": "dft", "energy_above_hull_meV_per_atom": 0, "magnetic_order": "ferromagnetic", "kind_of_order_is_decided_in_this_method": false}, "notes_on_the_results": {"notes": ["Every transition is moved up by 2.23 eV, which makes the least direct gap 3.10 eV, as in HSE06. The band gap in HSE06 is 2.69 eV, and without a phonon or the flip of a spin nothing is absorbed between the two.", "The transition across r²SCAN's least direct gap, at M, is forbidden or nearly so: its Kane energy 2|p|²/m is under 0.01 eV. The first transition at that point whose mean Kane energy is 1 eV or more lies 2.90 eV higher.", "Direct absorption that is under 1 per μm, but can still matter in a thick piece, begins at the least direct gap of 3.10 eV.", "The polarisations' onsets lie close together: their spread, from where one reaches 1 per μm to where all do, is 0.06 eV.", "Up to 10 eV, the mean ε₂, smoothed by 0.1 eV, has 5 peaks, of which the lowest in energy and the most prominent are 0.57 at 4.3 eV, 5.2 at 6.1 eV, 3.9 at 7.1 eV and 2.9 at 9.0 eV.", "Sunlight (AM1.5G) offers 4.1 mA/cm² above the band gap of 2.69 eV, of which a film 500 nm thick on a mirror, with no reflection at its front, absorbs 0.2 by direct transitions. With only the radiative loss of a perfect absorber with that gap, a film's efficiency would be 0.4%. That is as uncertain as the absorption near the edge.", "The shift exceeds the gap that it corrects, so the strength of the absorption near the edge is uncertain. Where that absorption is strong, the index is uncertain too, even at long wavelengths. In a magnet one shift for all transitions is crude, and those within an ion's own shell, which colour many such crystals, are missing.", "The remaining notes are on the crystal's structure and ground state.", "The magnetic order is undecided, since the lowest states are too close to rank with confidence.", "The gap depends on the order: in r²SCAN and on the same k-points, another state, with opposed spins and no net moment, has a gap that is 0.08 eV wider.", "Without a U, the gap in r²SCAN of a compound with moments on an open d shell can be several times too narrow."]}, "run_times": {"this_property": ["HSE06 single point with band energies, 2 runs (24 atoms, 16 k-points, spin-polarised): 67 s (bands at 3 k-points) and 75 s (bands at 1 k-point) on 16 vCPUs (AMD EPYC).", "r²SCAN single point with independent-particle optics (24 atoms, 108 k-points, 231 bands, k·p interpolation between the k-points, spin-polarised): 1.7 min on 16 vCPUs (AMD EPYC).", "r²SCAN single point with independent-particle optics (24 atoms, 108 k-points, 1 k-point for the optics, 54 empty bands, spin-polarised): 75 s on 16 vCPUs (AMD EPYC).", "Together these used 86 vCPU-minutes."]}}